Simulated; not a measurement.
{"formula": "Fe2OF3", "space_group": "Cmcm", "property": "magnetic ground state among collinear orders", "method": {"name": "r²SCAN+U (U = 2.5 eV on Fe)", "program": "dft", "known_error": "On oxides and halides with a U in our tests, it told rightly whether a magnet has a net moment or is an antiferromagnet in 158 of 184, missed measured ordered moments by 0.3 μB on average, and gave an order to 10 of 11 that really have none. Its competing phases and elements may have used any of our builds. Put on one zero, their energies agreed within 0.13 meV per atom in nine of ten, but about one magnetic run in fifty ended in another state."}, "notes": ["The moments are spins alone, and a site's is that within a sphere whose radius is about 0.4 of its atom's shortest bond.", "A label such as Fe1 counts that element's sites, in the structure's order.", "In our tests on five chlorides and bromides, the gap in r²SCAN with a U was up to 1.5 eV too narrow. We have tested no fluoride, whose gap may be several eV too narrow."], "caution": "Some of these results are doubtful; see the notes after them.", "structure": {"cell": {"a": 6.867, "b": 6.581, "c": 6.146}, "sites": [["Fe", "4a", 0, 0, 0], ["Fe", "4c", 0, 0.4639, 0.25], ["O", "4c", 0, 0.174, 0.25], ["F", "4c", 0, 0.7845, 0.25], ["F", "8e", 0.2913, 0, 0]], "relaxed_in": "r²SCAN+U (U = 2.5 eV on Fe)", "starting_structure": "a calculated one from the Materials Project"}, "values": {"magnetic_order": "ferrimagnetic", "kind_of_order_is_decided_in_this_method": true, "net_moment_μB_per_formula_unit": 1.0, "magnetisation_T": 0.17, "site_moments_μB": {"Fe1": 3.97, "Fe2": -3.3, "O": 0.21, "F1": 0.09}, "list_of_orders": [{"order": "the ground state's order (spins opposed in none of the Fe1–Fe1 pairs at 3.08 Å, none of the Fe2–Fe2 pairs at 3.11 Å, all of the Fe1–Fe2 pairs at 3.46 Å, all at 3.78 Å and all at 3.86 Å)", "energy_meV_per_magnetic_atom": -103}, {"order": "spins opposed in half of the Fe1–Fe1 pairs at 3.08 Å, half of the Fe2–Fe2 pairs at 3.11 Å, 3/4 of the Fe1–Fe2 pairs at 3.46 Å, 3/4 at 3.78 Å and 3/4 at 3.86 Å", "energy_meV_per_magnetic_atom": -92}, {"order": "spins opposed in none of the Fe1–Fe1 pairs at 3.08 Å, none of the Fe2–Fe2 pairs at 3.11 Å, all of the Fe1–Fe2 pairs at 3.46 Å, none at 3.78 Å and all at 3.86 Å", "energy_meV_per_magnetic_atom": -84}, {"order": "spins opposed in all of the Fe1–Fe1 pairs at 3.08 Å, all of the Fe2–Fe2 pairs at 3.11 Å, half of the Fe1–Fe2 pairs at 3.46 Å, half at 3.78 Å and half at 3.86 Å", "energy_meV_per_magnetic_atom": -81}, {"order": "parallel spins", "energy_meV_per_magnetic_atom": 0}]}, "ground_state": {"method": "r²SCAN+U", "program": "dft", "energy_above_hull_meV_per_atom": 46}, "notes_on_the_results": {"notes": ["By their coarse meshes of k-points, the list's energies can be several meV off.", "Another structure of this formula, one from the Materials Project in space group Amm2, lies 17 meV per atom below the crystal.", "Spins are parallel out to 3.11 Å, and opposed in all of the Fe1–Fe2 pairs at 3.42 Å and in all at 3.77 Å.", "This is the lowest state found from 15 collinear starts. The list's distances and energies, per Fe, are from rougher runs with fewer k-points, on the structure relaxed from parallel spins. With the two compared states relaxed and with the full k-points, this state lies 111 meV per Fe below parallel spins. The list leaves out further states, from −84 up.", "The electrons with a U may settle in several states, and this is the lowest that a search found in this cell."]}}